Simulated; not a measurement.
{"formula": "Ba4Zn", "space_group": "I4/mmm", "property": "magnetic ground state among collinear orders", "method": {"name": "r²SCAN", "program": "dft", "known_error": "On metals with no moment on V to Ni or in an f shell in our tests, it told rightly whether a magnet has a net moment or is an antiferromagnet in 4 of 7, gave moments to 7 of 18 that have no magnetic order, and made weak magnets' moments several times too large. Its competing phases and elements may have used any of our builds. Put on one zero, their energies agreed within 0.13 meV per atom in nine of ten, but about one magnetic run in fifty ended in another state."}, "notes": ["The moments are spins alone, and a site's is that within a sphere whose radius is about 0.4 of its atom's shortest bond.", "A label such as Ba1 counts that element's sites, in the structure's order.", "r²SCAN can give a metal moments that are too large, or that the real one lacks, and can choose the wrong order."], "caution": "Some of these results are doubtful; see the notes after them.", "structure": {"cell": {"a": 4.232, "c": 29.337}, "sites": [["Ba", "4e", 0, 0, 0.1901], ["Ba", "4e", 0, 0, 0.4352], ["Zn", "2a", 0, 0, 0]], "relaxed_in": "r²SCAN", "starting_structure": "a calculated one from the Alexandria database"}, "values": {"magnetic_order": "antiferromagnetic", "kind_of_order_is_decided_in_this_method": true, "net_moment_μB_per_formula_unit": 0.0, "site_moments_μB": {"Ba1": [0.13, -0.13], "Zn": [0.03, -0.03]}}, "ground_state": {"method": "r²SCAN", "program": "dft", "energy_above_hull_meV_per_atom": 7}, "notes_on_the_results": {"notes": ["By their coarse meshes of k-points, the list's energies can be several meV off.", "Spins are opposed in half of the Ba1–Ba1 pairs at 4.23 Å and in half at 4.62 Å. The spins form (101) layers 1.6 to 2.6 Å apart, two up and two down.", "This is the lowest state found from six collinear starts. The list's distances and energies, per magnetic atom, are from rougher runs with fewer k-points, on the structure relaxed from parallel spins. With the two compared states relaxed and with the full k-points, this state lies 7.3 meV per magnetic atom below the state whose large Zn spins are parallel. The atoms that count as magnetic here are half of the Ba.", "In its magnetic order, a distortion strains the crystal by up to 0.7% and shifts atoms by up to 0.04 Å, which is averaged out in the structure that is given."]}}